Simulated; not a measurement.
{"film": "amorphous Ga₂O₃", "defect": "two H in an oxygen vacancy", "method": "Plane-wave PAW DFT in VASP 6.6.1, with the potentials In_d, Ga_d_GW, Zn, O and H, at 450 eV, in a periodic amorphous cell of about 72 metal atoms, made self-consistent at the one k-point (¼, ¼, ¼). Each run begins with a rough one in PBEsol, which in a charged cell gives a BRMIX warning, as it starts from neutral atoms. Every run is a single point at a structure that r²SCAN relaxed in our DFT code, in a cell that a learned potential had quenched. A defect's structure is a minimum from a search about one site. It needn't be the lowest there, nor its charge the stable one. The cell has one defect for about 100 O, and a uniform background cancels any charge. Its O are matched to the perfect film's by the least movement, which also names any vacant site, and a distance from the defect is from the nearest of that site and its H. r²SCAN and LAK are meta-GGAs, and HSE06 is a screened hybrid. A quadrupole coupling, as NMR sees it, is C_Q = eQV_zz/h, where V_zz is the largest principal value in size of the electric field gradient at the nucleus, with the atoms at rest and no spin. η is that tensor's asymmetry, from 0 to 1, and near 1 the sign of C_Q means little. Q is 2.85783 for ²H, −25.58 for ¹⁷O, 772 for ¹¹⁵In, 107 for ⁷¹Ga and 122 for ⁶⁷Zn, in mb (Pyykkö, Mol. Phys. 116, 1328, 2018), the last good to 8%. The cores are frozen, so their polarisation is left out. The atoms described are any H, any hydroxyl's O, the nearest metal to any H on metal and, where electrons are trapped, the nearby metal or pair of metals whose spheres gain most s electrons in r²SCAN. Beside an H, those must also match the metals that hold the electrons in our DFT code. If that leaves no O or no metal, the most changed one is added, which is that within 4 Å whose 1s level the defect moves most, up or down. In, Ga and Zn count as bonded to O within 2.65, 2.35 and 2.5 Å, and to H within 2.45, 2.2 and 2.25, and H to O within 1.3.", "film's_making": "The film is modelled by 8 cubic, periodic and stoichiometric cells of 180 atoms, with no surface and no hydrogen of their own. A learned potential cooled each from a melt, at 10 K/ps from 1,900 to 700 K, at no pressure. r²SCAN relaxed the cells to zero pressure, though a cube keeps a shear stress of about 1 GPa, and aged them: it put a vacancy (neutral, and +2) or a proton at each O, or a hydride beside each metal atom, relaxed, undid that and relaxed again, and kept any form that was over 0.04 eV lower with no O–O or metal–metal bond. A wider search can still find lower ones. A sputtered or ALD film isn't made so, and its structure may differ.", "known_errors": "Against PySCF's r²SCAN with all electrons in 11 small molecules, the gradients at In, Ga and Zn were on average 10 to 12% too small with the usual potentials, and 2 to 4% with semicore ones, which free the next s and p shells. With either they were about 4% too small at O, and 3% too large at H. In four cells of amorphous InGaZnO₄, semicore potentials raised In's by 10%, Ga's by 9% and Zn's by 4%. No value here is corrected for that. In five defects' cells with the usual potentials, a cutoff of 600 eV or four k-points moved an element's in r²SCAN by under 1% on average. No larger cell was tried, and no second code has repeated a film.", "lab_check": "Against seven measured couplings of Zn, Ga and O in crystalline oxides and hydroxides, r²SCAN's median miss was 20%, which misses our bar of 15%, LAK's 20% and HSE06's 18%. r²SCAN's were 20 to 26% too small at three Ga, 43% at the one Zn, and up to 17% too large at three O. With semicore potentials, which we tried afterwards, its median miss was 18%. We found none at In or H, or in a film.", "series": "Quadrupole couplings: pairs of H in oxygen vacancies in amorphous Ga₂O₃", "cell": {"name": "cell 4, site 93", "atoms_with_no_defect": "Ga72 O108", "side_Å": 12.82, "film's_density_g/cm³": 5.26}, "charge": "+2", "hydrogen_is": "one H on metal and a hydroxyl", "metals_about_the_vacant_site_in_the_perfect_film": "Ga4", "atoms_within_4_Å_of_the_defect_or_described_below,_by_their_numbers_in_this_cell,_xyz_in_Å": "the vacant site: -0.45 -0.03 -0.14; H 179: 0.00 0.00 0.00; H 180: -1.77 0.79 -2.81; O 131: -1.86 0.08 -2.09; O 85: -1.67 1.99 -3.80; Ga 41: 0.38 1.43 0.52; Ga 31: 0.38 -1.68 0.83; O 113: 0.94 -1.74 -0.96; Ga 38: -0.27 -0.98 -2.15; Ga 45: -2.51 1.03 -0.59; O 94: -1.40 2.07 0.56; O 176: 0.64 0.73 -2.51; O 88: -1.19 -1.21 1.93; O 157: -3.25 2.48 -1.44; Ga 57: -2.03 3.39 -2.53; Ga 53: 0.31 1.52 -4.26; O 110: 0.85 1.07 2.27; O 81: -3.26 0.04 -5.00; Ga 11: -4.20 -0.47 -3.54; Ga 28: -2.74 1.77 -5.31; O 79: 1.50 2.64 -0.11; O 139: -3.46 -0.18 0.33; O 100: -4.68 0.32 -1.97; O 125: 1.90 -1.63 1.84; O 106: -0.23 0.17 -5.49; O 134: -1.47 -2.60 -1.94; O 171: -0.20 3.74 -2.59; Ga 10: -2.91 -0.45 2.09; O 135: -0.42 -3.35 0.84; Ga 49: 1.76 -0.29 3.11; O 99: 0.65 -1.81 -3.53; Ga 29: -0.25 -1.67 -5.09; Ga 7: 2.46 0.39 -2.73; O 142: -2.01 -2.27 -4.89; Ga 36: -5.13 2.15 -1.67; O 117: -4.13 2.90 -4.96; O 175: -4.14 -2.22 -2.94; Ga 16: -0.57 -3.81 -0.92; O 146: 0.37 3.13 -5.18; Ga 15: -2.57 -3.08 -3.33; O 90: 3.96 -0.47 0.22", "nuclei": [{"nucleus": "²H of atom 179", "is": "an H on metal", "neighbours_(and_how_many_O_each_metal_has)": "Ga at 1.56 Å (3 O), Ga at 1.92 Å (4 O); nearest O at 2.20 and 2.56 Å", "C_Q_MHz": {"r²SCAN": 0.083, "LAK": 0.086, "HSE06": 0.084}, "η": {"r²SCAN": 0.33, "LAK": 0.33, "HSE06": 0.34}}, {"nucleus": "²H of atom 180", "is": "a hydroxyl's H", "neighbours_(and_how_many_O_each_metal_has)": "nearest O at 1.014 and 1.56 Å; its O has Ga at 1.90 Å (4 O), Ga at 1.91 Å (5 O)", "C_Q_MHz": {"r²SCAN": 0.157, "LAK": 0.153, "HSE06": 0.157}, "η": {"r²SCAN": 0.13, "LAK": 0.14, "HSE06": 0.13}}, {"nucleus": "¹⁷O of atom 131", "is": "a hydroxyl's O", "neighbours_(and_how_many_O_each_metal_has)": "Ga at 1.90 Å (4 O), Ga at 1.91 Å (5 O); H at 1.014 Å", "from_the_defect_Å": 1.01, "in_the_perfect_film": "Ga at 1.84 Å (4 O), Ga at 1.89 Å (6 O), Ga at 1.90 Å (5 O)", "moved_from_there_Å": 0.22, "in_the_perfect_film_in_r²SCAN": {"C_Q_MHz": 6.15, "η": 0.18}, "C_Q_MHz": {"r²SCAN": 5.42, "LAK": 5.36, "HSE06": 5.53}, "η": {"r²SCAN": 0.39, "LAK": 0.5, "HSE06": 0.37}}, {"nucleus": "⁷¹Ga of atom 41", "is": "the nearest metal to an H on metal", "neighbours": "O at 1.76, 1.85 and 1.90 Å; H at 1.56 Å; nearest metal Ga at 3.10 Å", "from_the_defect_Å": 1.56, "in_the_perfect_film": "O at 1.77, 1.85, 1.86 and 1.87 Å; nearest metal Ga at 2.90 Å", "moved_from_there_Å": 0.08, "in_the_perfect_film_in_r²SCAN": {"C_Q_MHz": -25.5, "η": 0.49}, "C_Q_MHz": {"r²SCAN": -27.8, "LAK": -27.7, "HSE06": -29.0}, "η": {"r²SCAN": 0.29, "LAK": 0.29, "HSE06": 0.28}}], "other_atoms_within_4_Å": {"columns": "the atom (and its neighbours), its distance from the defect in Å, C_Q in MHz in the perfect film in r²SCAN, the same here in r²SCAN, LAK and HSE06, and η here in r²SCAN", "rows": ["O 85 (Ga3) 1.56 6.36 4.40 4.20 4.51 0.44", "Ga 31 (4 O and 1 H, was 5 O) 1.92 7.0 15.8 15.9 16.5 0.60", "O 113 (Ga3) 2.20 3.61 4.93 4.70 5.05 0.35", "Ga 38 (5 O, was 6 O) 2.23 -17.0 -12.1 -12.2 -12.5 0.45", "Ga 45 (4 O, was 5 O) 2.35 9.7 -23.3 -23.4 -24.1 0.72", "O 94 (Ga3) 2.41 4.65 5.33 4.96 5.57 0.65", "O 176 (Ga3) 2.43 4.38 4.29 4.07 4.39 0.61", "O 88 (Ga3) 2.50 -4.39 -4.80 -4.56 -4.92 0.85", "O 157 (Ga3) 2.63 6.39 6.16 5.86 6.32 0.36", "Ga 57 (4 O) 2.63 35.1 38.7 39.0 39.7 0.24", "Ga 53 (5 O) 2.64 -15.6 -15.1 -15.3 -15.7 0.45", "O 110 (Ga3) 2.65 5.86 5.50 5.06 5.73 0.46", "O 81 (Ga3) 2.76 6.31 6.77 6.41 6.94 0.26", "Ga 11 (4 O) 2.84 13.4 -18.3 -18.4 -19.1 0.65", "Ga 28 (4 O) 2.85 9.7 12.4 12.4 12.9 0.72", "O 79 (Ga2) 3.03 -5.44 -5.52 -5.17 -5.76 0.71", "O 139 (Ga3) 3.05 5.18 5.19 4.81 5.41 0.19", "O 100 (Ga3) 3.06 6.04 6.54 6.24 6.64 0.31", "O 125 (Ga3) 3.10 5.68 5.68 5.36 5.85 0.57", "O 106 (Ga3) 3.16 5.82 5.80 5.41 5.98 0.16", "O 134 (Ga3) 3.30 5.41 5.57 5.17 5.76 0.31", "O 171 (Ga3) 3.35 6.68 6.49 6.23 6.59 0.24", "Ga 10 (4 O) 3.35 20.4 21.9 21.7 22.6 0.75", "O 135 (Ga3) 3.47 3.89 3.64 3.29 3.82 0.54", "Ga 49 (4 O) 3.59 -20.0 -17.8 -17.8 -18.4 0.77", "O 99 (Ga3) 3.63 4.98 5.35 5.01 5.53 0.52", "Ga 29 (4 O) 3.69 -11.2 -12.7 -12.7 -13.2 0.17", "Ga 7 (4 O) 3.69 -18.8 -19.0 -19.0 -19.7 0.67", "O 142 (Ga3) 3.71 5.51 6.09 5.72 6.26 0.35", "Ga 36 (5 O) 3.79 14.5 16.4 16.5 16.8 0.27", "O 117 (Ga3) 3.83 5.68 5.64 5.33 5.82 0.60", "O 175 (Ga3) 3.84 4.31 4.37 4.05 4.55 0.38", "Ga 16 (4 O) 3.86 13.9 11.9 11.8 12.1 0.27", "O 146 (Ga3) 3.96 5.08 5.13 4.77 5.32 0.29", "Ga 15 (4 O) 3.99 7.5 -3.7 -3.7 -3.9 0.46", "O 90 (Ga3) 4.00 6.21 5.89 5.51 6.08 0.31"]}, "run_times": ["r²SCAN ground state, with core levels and field gradients, in VASP, 2 runs (180 to 181 atoms): 483 to 495 s each on 16 vCPUs (Intel Xeon).", "LAK ground state, with core levels and field gradients, in VASP (181 atoms): 797 s on 16 vCPUs (AMD EPYC).", "HSE06 ground state, with core levels and field gradients, in VASP (181 atoms): 2,255 s on 16 vCPUs (Intel Xeon)."]}